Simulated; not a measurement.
{"formula": "KTlNiF6", "space_group": "P-31c", "property": "magnetic ordering temperature, exchange couplings and magnons", "method": {"name": "r²SCAN+U (U = 2.4 eV on Ni) fit to collinear orders' energies, with a classical Monte Carlo", "program": "The DFT code and UppASD 6.0.2", "known_error": "On oxides and fluorides with a U it was mostly too low, and came within a quarter of the measured ordering temperature for 7 of 9 in our first test but only 1 of 11 in a second, where it gave 0.1 to 2 times the measured one, and it was far too high for a ferromagnetic iodide."}, "notes": ["These values belong to the calculated collinear order, which may well not be the real one, and another order would have others.", "The couplings are from the energies of collinear orders, with the relaxed crystal held. 10 runs were made, in cells of up to 36 atoms. The k-meshes have 15 to 32 points.", "The model leaves out anisotropy, which can hold a collinear order against a small gain.", "The Curie–Weiss temperature is much rougher than an ordering temperature, and can have the wrong sign where couplings compete.", "A coupling's neighbours are the number of such pairs that an atom of its first site has, on average.", "With the same couplings, quantum spins S would have mean-field and Curie–Weiss temperatures (S + 1)/S times as large as these classical ones.", "With a U the couplings and magnons may still be too strong. Classical spins order too low, which can hide that in the temperature.", "The values leave out spin–orbit coupling.", "The remaining notes are on the crystal's structure and ground state.", "In our tests on five chlorides and bromides, the gap in r²SCAN with a U was up to 1.5 eV too narrow. We have tested no fluoride, whose gap may be several eV too narrow.", "r²SCAN+U can choose the wrong magnetic order, or give one to a crystal that really has none."], "caution": "Some of these results are doubtful; see the notes after them.", "values": {"curie_temperature_K": null, "mean_field_temperature_K": null, "curie_weiss_temperature_K": -0.48, "model_keeps_the_order": false, "magnon_bandwidth_meV": null, "mean_spins_with_what_they_induce_μB": {"Ni": 2.0}, "chief_couplings": [{"pair": "Ni–Ni", "distance_Å": 5.59, "neighbours": 6, "J_meV": -0.02}, {"pair": "Ni–Ni", "distance_Å": 6.45, "neighbours": 6, "J_meV": 0.0}, {"pair": "Ni–Ni", "distance_Å": 8.54, "neighbours": 6, "J_meV": 0.0}]}, "structure": {"cell": {"a": 5.591, "c": 11.171}, "sites": [["K", "2b", 0, 0, 0], ["Tl", "2c", "1/3", "2/3", 0.25], ["Ni", "2d", "2/3", "1/3", 0.25], ["F", "12i", 0.0226, 0.3811, 0.6497]], "relaxed_in": "r²SCAN+U (U = 2.4 eV on Ni)", "starting_structure": "a calculated one from the Alexandria database"}, "ground_state": {"method": "r²SCAN+U", "program": "dft", "energy_above_hull_meV_per_atom": 38, "magnetic_order": "ferromagnetic", "kind_of_order_is_decided_in_this_method": false}, "notes_on_the_results": {"notes": ["They are fitted to E = −Σ J e·e over pairs of unit vectors, so a positive J favours parallel spins. There are 3 couplings, out to 8.5 Å, which take in those of longer bonds. The fit misses the energies by 0.00 meV per spin, where those energies span 0.09 meV per spin. One of the orders lies 0.08 meV per spin below the calculated order.", "All of one atom's couplings add up to: Ni −0.12 meV.", "Cooled in UppASD, the model ends in a spiral or canted state, 0.09 meV per spin below this order. In that state the Ni–Ni pairs at 5.59 Å that are parallel in this order have a mean cosine of −0.50, and the Ni–Ni pairs at 6.45 Å that are parallel in this order have a mean cosine of 0.00.", "In a classical Monte Carlo (UppASD) the cooled state orders at 0.05 K, against 0.24 K in mean field. Since that state isn't the collinear order that was calculated, neither of its temperatures is given as a value. In two directions or three the order has next to no stiffness against a slow twist, since its couplings are weak there, or cancel. The Monte Carlo's figure then rests on what little holds the order together, and on the shape of the sample that was simulated, so it isn't given as a value. Whether and where the real crystal orders would also depend on quantum fluctuations and on the anisotropy, which is left out.", "The remaining notes are on the crystal's structure and ground state.", "The magnetic order is undecided, since the lowest states are too close to rank with confidence."]}, "run_times": {"this_property": ["r²SCAN+U single point, 3 runs (spin-polarised): from 11 s (18 atoms, 32 k-points) to 18 s (36 atoms, 16 k-points) on 4 vCPUs (Intel Xeon), summing to 42 s.", "r²SCAN+U single point, 7 runs (36 atoms, spin-polarised): from 7 s (16 k-points) to 27 s (15 k-points) on 16 vCPUs, summing to 1.8 min.", "UppASD, classical Heisenberg Monte Carlo temperature scan with the model's ground state (2 spins and 18 couplings per cell, supercells of some thousands of spins): 32 s on 16 vCPUs (Intel Xeon).", "Together these used 40 vCPU-minutes."]}}